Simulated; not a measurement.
{"formula": "BaGa2B2O7", "space_group": "Cmcm", "property": "Raman spectrum", "method": {"name": "harmonic modes at Γ, from force constants, Born charges and Raman tensors by perturbation theory in r²SCAN, with Placzek's formula for a powder's areas at 532 nm and 300 K, off resonance", "program": "The DFT code, with our own scripts for the modes, their symmetries and their areas", "known_error": "In our tests on 40 insulators, half of 110 measured Raman lines were met within 1.4%, and nine in ten within 7%; the line of largest area was the one that is measured strongest in 8 of 10 crystals (whose spectra we took from memory), and no efficiency was set against a measured one."}, "notes": ["Strongest means of largest area. Widths aren't calculated, and a narrow line may stand taller.", "Only a few kinds of bond are examined in naming a mode's motion, so it may also stretch others.", "The remaining notes are on the crystal's structure and ground state.", "The gap in r²SCAN is typically 20 to 30% too narrow, by our tests."], "values": {"lines_allowed_by_symmetry": 36, "strongest_line_cm-1": 455, "strongest_line_percent_of_area": 33, "strongest_line_efficiency_1e-9_per_cm_per_sr": 61, "total_efficiency_1e-9_per_cm_per_sr": 190, "lines": [{"frequency_cm-1": 57, "symmetry": "B2g", "area_percent_of_strongest": 12, "kinetic_energy_and_motion": "Ga 67%, O 33%"}, {"frequency_cm-1": 76, "symmetry": "B1g", "area_percent_of_strongest": "<1", "kinetic_energy_and_motion": "Ba 85%"}, {"frequency_cm-1": 85, "symmetry": "B3g", "area_percent_of_strongest": "<1", "kinetic_energy_and_motion": "Ba 96%"}, {"frequency_cm-1": 102, "symmetry": "Ag", "area_percent_of_strongest": 1, "kinetic_energy_and_motion": "Ba 71%, Ga 21%"}, {"frequency_cm-1": 120, "symmetry": "B1g", "area_percent_of_strongest": 1, "kinetic_energy_and_motion": "Ga 49%, O 39%"}, {"frequency_cm-1": 127, "symmetry": "B3g", "area_percent_of_strongest": "<1", "kinetic_energy_and_motion": "O 80%, B 19%"}, {"frequency_cm-1": 130, "symmetry": "Ag", "area_percent_of_strongest": 6, "kinetic_energy_and_motion": "Ga 53%, O 33%"}, {"frequency_cm-1": 141, "symmetry": "B2g", "area_percent_of_strongest": 9, "kinetic_energy_and_motion": "O 87%; turns B₂O₅ groups"}, {"frequency_cm-1": 153, "symmetry": "B1g", "area_percent_of_strongest": "<1", "kinetic_energy_and_motion": "Ga 57%, O 27%"}, {"frequency_cm-1": 173, "symmetry": "B3g", "area_percent_of_strongest": 12, "kinetic_energy_and_motion": "O 67%, Ga 30%"}, {"frequency_cm-1": 194, "symmetry": "B2g", "area_percent_of_strongest": 27, "kinetic_energy_and_motion": "O 87%; bends B₂O₅ groups"}, {"frequency_cm-1": 197, "symmetry": "Ag", "area_percent_of_strongest": 10, "kinetic_energy_and_motion": "Ga 50%, O 25%, Ba 24%"}, {"frequency_cm-1": 247, "symmetry": "B3g", "area_percent_of_strongest": 3, "kinetic_energy_and_motion": "O 94%; turns B₂O₅ groups"}, {"frequency_cm-1": 276, "symmetry": "B1g", "area_percent_of_strongest": 2, "kinetic_energy_and_motion": "O 51%, Ga 39%"}, {"frequency_cm-1": 307, "symmetry": "B2g", "area_percent_of_strongest": 2, "kinetic_energy_and_motion": "O 93%"}, {"frequency_cm-1": 314, "symmetry": "B3g", "area_percent_of_strongest": 4, "kinetic_energy_and_motion": "O 53%, Ga 40%"}, {"frequency_cm-1": 327, "symmetry": "Ag", "area_percent_of_strongest": 8, "kinetic_energy_and_motion": "O 56%, Ga 36%"}, {"frequency_cm-1": 331, "symmetry": "B1g", "area_percent_of_strongest": 20, "kinetic_energy_and_motion": "O 90%"}, {"frequency_cm-1": 433, "symmetry": "B1g", "area_percent_of_strongest": 3, "kinetic_energy_and_motion": "O 64%, Ga 18%, B 17%; turns B₂O₅ groups"}, {"frequency_cm-1": 455, "symmetry": "Ag", "area_percent_of_strongest": 100, "kinetic_energy_and_motion": "O 92%"}, {"frequency_cm-1": 485, "symmetry": "B3g", "area_percent_of_strongest": 1, "kinetic_energy_and_motion": "O 77%, Ga 23%; stretches Ga–O"}, {"frequency_cm-1": 491, "symmetry": "Ag", "area_percent_of_strongest": 25, "kinetic_energy_and_motion": "O 76%; bends B₂O₅ groups"}, {"frequency_cm-1": 526, "symmetry": "Ag", "area_percent_of_strongest": 27, "kinetic_energy_and_motion": "O 81%, Ga 16%"}, {"frequency_cm-1": 585, "symmetry": "B1g", "area_percent_of_strongest": "<1", "kinetic_energy_and_motion": "O 82%; bends B₂O₅ groups"}, {"frequency_cm-1": 653, "symmetry": "B2g", "area_percent_of_strongest": 3, "kinetic_energy_and_motion": "O 77%; stretches Ga–O"}, {"frequency_cm-1": 657, "symmetry": "B2g", "area_percent_of_strongest": "<1", "kinetic_energy_and_motion": "B 76%, O 23%; bends B₂O₅ groups"}, {"frequency_cm-1": 698, "symmetry": "B3g", "area_percent_of_strongest": 2, "kinetic_energy_and_motion": "B 73%, O 27%; bends B₂O₅ groups"}, {"frequency_cm-1": 702, "symmetry": "B1g", "area_percent_of_strongest": "<1", "kinetic_energy_and_motion": "O 82%; bends B₂O₅ groups"}, {"frequency_cm-1": 722, "symmetry": "Ag", "area_percent_of_strongest": 5, "kinetic_energy_and_motion": "O 93%; bends B₂O₅ groups"}, {"frequency_cm-1": 752, "symmetry": "B1g", "area_percent_of_strongest": "<1", "kinetic_energy_and_motion": "O 95%; stretches Ga–O"}, {"frequency_cm-1": 863, "symmetry": "Ag", "area_percent_of_strongest": 5, "kinetic_energy_and_motion": "O 82%, B 17%; stretches B–O symmetrically"}, {"frequency_cm-1": 1028, "symmetry": "B1g", "area_percent_of_strongest": "<1", "kinetic_energy_and_motion": "O 94%; stretches B–O symmetrically"}, {"frequency_cm-1": 1229, "symmetry": "B1g", "area_percent_of_strongest": 1, "kinetic_energy_and_motion": "B 58%, O 42%; stretches B–O antisymmetrically"}, {"frequency_cm-1": 1302, "symmetry": "Ag", "area_percent_of_strongest": 11, "kinetic_energy_and_motion": "B 76%, O 24%; stretches B–O"}, {"frequency_cm-1": 1359, "symmetry": "Ag", "area_percent_of_strongest": 3, "kinetic_energy_and_motion": "B 72%, O 28%; stretches B–O antisymmetrically"}, {"frequency_cm-1": 1386, "symmetry": "B1g", "area_percent_of_strongest": 1, "kinetic_energy_and_motion": "B 69%, O 31%; stretches B–O antisymmetrically"}], "optical_modes_by_where_symmetry_allows_them": {"Raman": "11Ag + 12B1g + 6B2g + 7B3g", "infrared": "7B1u + 11B2u + 10B3u", "neither Raman nor infrared": "5Au"}, "mean_electronic_permittivity": 3.04}, "structure": {"cell": {"a": 11.707, "b": 8.73, "c": 5.81}, "sites": [["Ba", "4c", 0, 0.195, 0.25], ["Ga", "8g", 0.2085, 0.9191, 0.25], ["B", "8g", 0.1114, 0.6067, 0.25], ["O", "4c", 0, 0.6662, 0.25], ["O", "8e", 0.1336, 0, 0], ["O", "8g", 0.1336, 0.4531, 0.25], ["O", "8g", 0.1989, 0.7082, 0.25]], "relaxed_in": "r²SCAN", "starting_structure": "a measured one from the Crystallography Open Database"}, "ground_state": {"method": "r²SCAN", "program": "dft", "energy_above_hull_meV_per_atom": 0, "magnetic_order": "none"}, "notes_on_the_results": {"notes": ["In the vibration at 455 cm⁻¹, with the largest move of an atom taken as 0.1 Å, the first-order changes of length include +0.01 to +0.02 Å for B–O (1.35 to 1.40 Å long, and changing most at 1.40), +0.01 to +0.07 Å for Ga–O (1.84 to 1.87 Å long, and changing most at 1.84) and −0.03 to 0.00 Å for Ba–O (2.73 to 3.15 Å long, and changing most at 2.74).", "For the three strongest lines, the sites with at least 15% of the kinetic energy are: O4 (72%) in the Ag line at 455 cm⁻¹; O2 (69%) and Ga (16%) in the Ag line at 526 cm⁻¹; O3 (57%) and O2 (20%) in the B2g line at 194 cm⁻¹. An element's sites are numbered in the structure's order.", "A separate calculation of its harmonic spectrum, by frozen waves, found no imaginary mode at its own wavevectors."]}, "run_times": {"this_property": ["r²SCAN DFPT Γ-point phonons, permittivity and Born charges with their ground state (24 atoms, 36 k-points, further k-points of its own for the field's response): 7.3 min on 4 vCPUs (AMD EPYC 7R43).", "r²SCAN DFPT Raman tensors and χ⁽²⁾ with their ground state (24 atoms, 3×3×3 k-mesh, 36-point k-mesh for the density and further k-points of its own for the field's response): 83 s on 16 vCPUs (AMD EPYC).", "Together these used 51 vCPU-minutes."]}}